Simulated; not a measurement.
{"formula": "HgCl", "space_group": "I4/mmm", "property": "the gap and the moments in a hybrid functional", "method": {"name": "a hybrid functional, starting from the crystal as relaxed in r²SCAN+rVV10", "program": "dft", "settings": {"hybrid": "r2SCANh"}, "run_in": "r²SCANh", "as_run": ["The DFT code calculated the crystal as relaxed in r²SCAN+rVV10, with no atom moved, in r²SCANh, which has 10% exact exchange at every range, with the rest of exchange and correlation from r²SCAN."], "in_general": "Bands and any moments are made self-consistent in the hybrid from the ground state's magnetic order, with atoms held and without spin–orbit coupling. The less a crystal screens, the more exact exchange it needs. In our tests against 125 nonmagnetic solids' measured gaps, HSE06 was mostly nearer where PBE0 gave under 5 eV, which averaged 0.5 too wide. PBE0 was nearer above. Beyond 6.5 eV both fell short. The DFT code gives the levels and the moments, and our own scripts find the band edges among them."}, "notes": ["The DFT code calculated the crystal as relaxed in r²SCAN+rVV10, with no atom moved, in r²SCANh, which has 10% exact exchange at every range, with the rest of exchange and correlation from r²SCAN."], "values": {"band_gap_by_r²SCANh_in_eV": 3.29}, "structure": {"cell": {"a": 4.411, "c": 11.014}, "sites": [["Hg", "4e", 0, 0, 0.1161], ["Cl", "4e", 0, 0, 0.3389]], "relaxed_in": "r²SCAN+rVV10", "starting_structure": "a measured one from the Crystallography Open Database"}, "notes_on_the_results": {"notes": ["Band gap (r²SCANh): 3.29 eV, indirect, from the zone-boundary point k = (0.5, 0, 0.5) to a point near k = (0, 0, 0.67). The least direct gap is 3.95 eV, at a point near k = (0, 0, 0.85). r²SCAN+rVV10's own gap is 2.67 eV, and its least direct gap is 3.36 eV. Here k is in the reciprocal axes of the conventional cell."]}, "run_times": {"this_calculation": ["r²SCANh single point with band energies (4 atoms, 75 k-points, bands at 5 k-points): 27 s on 16 vCPUs (Intel Xeon)."]}}